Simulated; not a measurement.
{"formula": "Rb8Au3Br4Cl", "space_group": "R-3m", "property": "Bader charges", "method": {"name": "r²SCAN+rVV10, with Bader's analysis of the density", "program": "our DFT code", "known_error": "In our tests on over 100 crystals, our DFT code's and VASP's mean charges of an element differed by 0.01 e in the median, and by about 0.3 e at most, in perchlorates, where our DFT code's match a calculation with all the electrons."}, "notes": ["A Bader charge is not an oxidation state: in a salt it's usually smaller, and in an alloy it also counts how the atoms share the space.", "Our own script averages the atoms' charges, and gives any maximum of the density on a bond between two like atoms of a non-metal or metalloid to those atoms.", "The values leave out spin–orbit coupling.", "The remaining notes are on the crystal's structure and ground state.", "In our tests on compounds of Rh, Ir, Pd, Pt or Au with oxygen or a halogen, the gap in r²SCAN+rVV10 was typically 30 to 50% narrower than HSE06's, which may itself be too wide."], "structure": {"cell": {"a": 9.618, "c": 23.694}, "sites": [["Rb", "6c", 0, 0, 0.251], ["Rb", "18h", 0.1634, 0.8366, 0.5824], ["Au", "9d", 0.5, 0, 0.5], ["Br", "3a", 0, 0, 0], ["Br", "9e", 0.5, 0, 0], ["Cl", "3b", 0, 0, 0.5]], "relaxed_in": "r²SCAN+rVV10", "starting_structure": "a calculated one from the Alexandria database"}, "values": {"mean_charges_e": {"Rb": 0.82, "Au": -0.79, "Br": -0.83, "Cl": -0.86}, "mean_basin_volumes_Å3": {"Rb": 29.4, "Au": 51.8, "Br": 48.6, "Cl": 42.4}}, "ground_state": {"method": "r²SCAN+rVV10", "program": "our DFT code", "energy_above_hull_meV_per_atom": 50, "magnetic_order": "none"}, "run_times": {"this_property": ["Our DFT code, r²SCAN+rVV10 single point with Bader charges (16 atoms, 4×4×4 k-mesh): 26 s on 4 vCPUs (AMD EPYC)."]}}